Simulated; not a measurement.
{"formula": "Ba2Pt2Zn", "space_group": "Fdd2", "property": "electric field gradients and quadrupole couplings", "method": {"name": "r²SCAN", "program": "dft", "known_error": "These runs use's own PAW data, which differ from the ground state's."}, "notes": ["The gradients are for atoms at rest. Vzz is the tensor's principal value of largest size. A coupling is the size of eQVzz/h, for the isotope's tabulated quadrupole moment Q (Stone, IAEA, INDC(NDS)-0833, 2021).", "Spin–orbit coupling is left out, which can move the gradients at and beside Pt. In our tests it moved some heavy elements' by next to nothing, and Bi's in Bi₂Se₃ by over half.", "We haven't compared a gradient at Pt with measurement, so the known error doesn't cover it."], "caution": "Some of these results are doubtful; see the notes after them.", "structure": {"cell": {"a": 10.298, "b": 16.367, "c": 6.171}, "sites": [["Ba", "16b", 0.0797, 0.2001, 0], ["Pt", "16b", 0.0893, 0.1276, 0.5034], ["Zn", "8a", 0, 0, 0.284]], "relaxed_in": "r²SCAN", "starting_structure": "a calculated one, made by putting other elements into a structure from the Materials Project or the Crystallography Open Database and relaxing it with the learned potential PET-OMat"}, "values": {"sites": {"Ba": {"Vzz_1e21_V_per_m2": 12.9, "asymmetry": 0.8, "isotope": "137Ba", "quadrupole_coupling_size_MHz": 73.6, "highest_NQR_line_MHz": 40.6}, "Pt": {"Vzz_1e21_V_per_m2": -29.0, "asymmetry": 0.72, "Vzz_axis": "at 38° to its shortest bond (to Zn)"}, "Zn": {"Vzz_1e21_V_per_m2": -7.14, "asymmetry": 0.08, "isotope": "67Zn", "quadrupole_coupling_size_MHz": 21.1, "highest_NQR_line_MHz": 6.31}}}, "ground_state": {"method": "r²SCAN", "program": "dft", "energy_above_hull_meV_per_atom": 46, "magnetic_order": "none"}, "notes_on_the_results": {"notes": ["By Löwdin's projections in the DFT code, Pt's d orbitals hold 9.20 electrons, and dxy + dx²−y² − (dxz + dyz)/2 − dz² is +0.08, with z along the axis of Vzz. These counts move charge from anions to cations, so they compare only between sites with like neighbours, and to about 0.03 electron. A positive imbalance makes Vzz more positive, but uneven p orbitals, which aren't counted, often outweigh it.", "The gradient at Pt is what is left of large parts that cancel.", "At Ba and Zn, a coarser mesh of k-points may change the gradient by up to a quarter, or by 0.04 × 10²¹ V/m² where it is small.", "Where the asymmetry is near 1, Vzz's sign and axis say little."]}, "run_times": {"this_property": ["r²SCAN single point with electric field gradients (10 atoms, 1,500 k-points): 3.9 min on 4 vCPUs (Intel Xeon).", "r²SCAN single point with electric field gradients on a coarser k-mesh as a check (10 atoms, 768 k-points): 2.4 min on 4 vCPUs (Intel Xeon).", "r²SCAN single point (10 atoms, 375 k-points): 66 s on 4 vCPUs (AMD EPYC).", "Together these used 30 vCPU-minutes."]}}